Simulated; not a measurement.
{"formula": "TlScSnCl6", "space_group": "P312", "property": "Mössbauer parameters", "of": {"nucleus": "119Sn"}, "method": {"name": "r²SCAN+rVV10", "program": "dft", "known_error": "In our tests its isomer shifts missed 27 measured ones by 0.12 mm/s on average, and its splittings were typically a quarter off, and too large for tin(II)."}, "notes": ["The parameters are for atoms at rest. Velocities are for the γ ray of 23.87 keV. The splitting has the sign of eQVzz, for the excited level's tabulated quadrupole moment Q of −132 mb (Stone, IAEA, INDC(NDS)-0833, 2021).", "The isomer shift is against CaSnO₃ or SnO₂, from the density at the nucleus by a straight line that is fitted to the measured shifts of 27 sites. How well it ranks similar crystals hasn't been tested.", "Spin–orbit coupling is left out, which can move the gradients at and beside Tl and Sn. In our tests it moved some heavy elements' by next to nothing, and Bi's in Bi₂Se₃ by over half.", "The remaining notes are on the crystal's structure and ground state.", "The gap of a halide in r²SCAN+rVV10 is typically 25 to 35% too narrow, by our tests."], "values": {"sites": {"Sn": {"isomer_shift_mm_per_s": 4.34, "quadrupole_splitting_mm_per_s": -0.19, "Vzz_1e21_V_per_m2": 2.3, "asymmetry": 0, "Vzz_axis": "along c"}}}, "structure": {"cell": {"a": 7.027, "c": 6.415}, "sites": [["Tl", "1a", 0, 0, 0], ["Sc", "1d", "1/3", "2/3", 0.5], ["Sn", "1f", "2/3", "1/3", 0.5], ["Cl", "6l", 0.0346, 0.3887, 0.2731]], "relaxed_in": "r²SCAN+rVV10", "starting_structure": "a calculated one from the Alexandria database"}, "ground_state": {"method": "r²SCAN+rVV10", "program": "dft", "energy_above_hull_meV_per_atom": 43, "magnetic_order": "none"}, "notes_on_the_results": {"notes": ["By Löwdin's projections, Sn's valence shell holds 1.95 s and 1.29 p electrons, of which the p orbital along the axis of Vzz holds 0.41 electrons, and the two across it 0.44 each on average. These counts move charge from anions to cations, so they compare only between sites with like neighbours, and to about 0.03 electron. In our tests an imbalance of under 0.2 electron followed the gradient poorly. In a few test crystals an s electron was worth about +3.6 mm/s of shift, and a p electron −0.4."]}, "run_times": {"this_property": ["r²SCAN+rVV10 single point with electric field gradients (9 atoms, 150 k-points): 26 s on 4 vCPUs (Intel Xeon).", "r²SCAN+rVV10 single point (9 atoms, 150 k-points): 31 s on 4 vCPUs (Intel Xeon).", "Together these used 3.8 vCPU-minutes."]}}